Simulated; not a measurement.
{"formula": "Ba2Pd5Sn4", "space_group": "Fmmm", "property": "relaxed structure and formation energy", "method": {"name": "r²SCAN", "program": "dft", "known_error": "On alloys and other crystals with few anions or none in our tests, it missed measured formation enthalpies by 0.05 eV per atom and volumes by 1.5% on average. Its competing phases and elements may have used any of our builds. Put on one zero, their energies agreed within 0.13 meV per atom in nine of ten, but about one magnetic run in fifty ended in another state."}, "notes": ["A learned potential took the relaxation's first steps, and DFT finished it. No distortion of lower symmetry was looked for, except any that an order of spins or orbitals brings, so the crystal may be unstable against one.", "The values with spin–orbit coupling rest on a further run, with no atom moved. All the others leave it out.", "The hull is built from a list of measured and predicted phases of these elements, in the same method. Most of those were relaxed by a learned potential and then loosely by DFT, which in a few left the potential's cell as it was.", "In our tests the cohesive energies of 22 transition metals missed by 0.4 eV per atom on average, and a compound carries its elements' errors in proportion.", "The states at the Fermi level are averaged over about 0.1 eV.", "A label such as Pd1 counts that element's sites, in the structure's order.", "The formation energy is relative to bcc Ba, fcc Pd (ferromagnetic in r²SCAN, unlike the real metal; the moments lower that metal by about 10 meV per Pd atom) and grey Sn.", "r²SCAN puts grey tin, the reference for Sn, about 0.1 eV per atom too far below white tin, the metal (against the real difference in Mehl et al., arXiv:2010.07168). So a metal's formation energy can be about 0.1 eV too high for each Sn atom, as our fit to measured intermetallics also finds, with a wide scatter. That changes its energy above the hull only where elemental Sn is a competing phase."], "values": {"formation_energy_eV_per_atom": -0.672, "energy_above_hull_meV_per_atom": 51, "cohesive_energy_eV_per_atom": 4.09, "band_gap_eV": 0.0, "states_at_fermi_level_per_eV_per_atom": 0.59, "unenhanced_sommerfeld_coefficient_mJ_per_K2_per_mol_of_atoms": 1.4, "density_g_per_cm3": 7.87, "volume_Å3_per_atom": 24.58, "magnetic_order": "none", "formation_energy_with_spin_orbit_eV_per_atom": -0.669, "band_gap_with_spin_orbit_eV": 0.0, "states_at_fermi_level_with_spin_orbit_per_eV_per_atom": 0.59, "dimensions_of_bonding": 3, "is_polar": false, "nearest_neighbours_Å": {"Pd–Sn": 2.66, "Ba–Sn": 3.62}, "neighbours": {"Ba": "8 Sn (4 at 3.62, 2 at 3.76 and 2 at 4.06 Å), 10 Pd (4 at 3.63, 2 at 3.80 and 4 at 3.84 Å) and 1 Ba at 4.28 Å", "Pd1": "4 Sn at 2.66 Å, 4 Pd at 3.19 Å and 4 Ba at 3.80 Å", "Pd2": "4 Sn at 2.70 Å, 4 Pd (2 at 3.14 and 2 at 3.19 Å) and 4 Ba at 3.84 Å", "Pd3": "4 Sn at 2.66 Å, 2 Pd at 3.14 Å and 4 Ba at 3.63 Å", "Sn": "5 Pd (3 at 2.66 and 2 at 2.70 Å), 4 Sn (1 at 3.59, 2 at 3.70 and 1 at 3.93 Å) and 4 Ba (2 at 3.62, 1 at 3.76 and 1 at 4.06 Å)"}, "lowest_mixture_of_other_formulas": [{"formula": "BaPd2Sn2", "space_group": "P2_1/m", "share_of_atoms": 0.682, "formation_energy_eV_per_atom": -0.752, "structure_is_from": "OQMD"}, {"formula": "BaPd4Sn2", "space_group": "I4/mcm", "share_of_atoms": 0.318, "formation_energy_eV_per_atom": -0.66, "structure_is_from": "Alexandria"}], "energy_above_that_mixture_meV_per_atom": 51}, "structure": {"cell": {"a": 6.284, "b": 11.102, "c": 15.504}, "sites": [["Ba", "8i", 0, 0, 0.362], ["Pd", "4a", 0, 0, 0], ["Pd", "8e", 0.25, 0.25, 0], ["Pd", "8f", 0.25, 0.25, 0.25], ["Sn", "16m", 0, 0.1616, 0.1268]], "relaxed_in": "r²SCAN", "before_relaxation": {"source": "a calculated one from the Alexandria database", "space_group": "Fmmm", "cell": {"a": 6.203, "b": 11.056, "c": 16.048}, "sites": [["Ba", "8i", 0, 0, 0.363], ["Pd", "4a", 0, 0, 0], ["Pd", "8e", 0.25, 0.25, 0], ["Pd", "8f", 0.25, 0.25, 0.25], ["Sn", "16m", 0, 0.1629, 0.1264]]}}, "notes_on_the_results": {"notes": ["Another structure of this formula, one built by analogy with a form of Ba₂Pd₅Ge₄, in space group Cmce, lies 41 meV per atom below the crystal. That structure has a formation energy of −0.713 eV per atom and 24.5 Å³ per atom, and is listed with 22 atoms in its primitive cell. On its own mesh of k-points, that structure's gap is zero in r²SCAN.", "No lower state came from starting with parallel or opposed spins."]}, "run_times": {"relaxation_and_ground_state": ["The learned potential PET-MAD, first guess at the structure, which DFT may not use (11 atoms): 15 s on 4 vCPUs (AMD EPYC).", "r²SCAN single point, 9 runs (11 atoms): from 21 s (144 k-points, light settings) to 61 s (144 k-points, spin-polarised, light settings) on 4 vCPUs (Intel Xeon), summing to 5.6 min.", "r²SCAN single point, 2 runs (11 atoms): 9 s (144 k-points, spin-polarised, light settings) and 14 s (384 k-points) on 16 vCPUs.", "r²SCAN relaxation, 2 runs (11 atoms): 12 s (144 k-points, 6 steps) and 17 s (384 k-points, 5 steps) on 16 vCPUs.", "r²SCAN single point with band energies (11 atoms, 160 k-points, bands at 160 k-points): 13 s on 16 vCPUs (AMD EPYC).", "r²SCAN single point with density of states (11 atoms, 75 k-points, 600-point k-mesh for the density of states): 46 s on 16 vCPUs (Intel Xeon).", "r²SCAN+SOC single point with density of states (11 atoms, 75 k-points, 600-point k-mesh for the density of states): 32 s on 16 vCPUs (AMD EPYC).", "Together these used 61 vCPU-minutes."]}}